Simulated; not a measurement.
{"formula": "BeSiAs2", "space_group": "I-42d", "property": "point defect", "of": {"defect": "Be on Si's site"}, "method": {"name": "r²SCAN supercell at one k-point, searched from several starting structures in PBEsol, corrected for its size, and set against HSE06's band edges", "program": "VASP 6.6.1, with our DFT code for the band edges and the permittivity, and pydefect 0.10.1 for the correction", "known_error": "This sort of defect wasn't checked systematically, but donors' levels deeper than 0.1 eV were 0.4 eV from measured ones on average, and anion vacancies' 0.6 eV; formation energies were 0.5 eV off for Schottky and Frenkel pairs, nearly all in halides, and a like calculation of neutral oxygen vacancies was 0.8 eV off."}, "notes": ["Charges from 0 to −2 were calculated, in a supercell of 48 atoms whose images lie 10.0 Å apart. There, at one mean-value k-point, away from Γ, VASP relaxed seven defect structures with PBEsol, and then, with r²SCAN, the best at each charge that the defect held. A relaxation stops, often at its first step in the second functional, once it is predicted to gain under 4 meV more in the first or 8 meV in the second, and that gain is counted. One that runs out of steps may have up to 50 meV left. The size correction (after Kumagai and Oba) uses a static permittivity of 10.5 to 10.8 by axis.", "The remaining notes are on the crystal's structure and ground state.", "The gap in r²SCAN is typically 20 to 30% too narrow, by our tests."], "caution": "Some of these results are doubtful; see the notes after them.", "values": {"host_band_gap_eV": 1.66, "stable_charges": [0, -1, -2], "further_charges_may_be_stable": true, "transition_levels": [{"charges": "0/-1", "above_valence_band_eV": 0.23, "below_conduction_band_eV": 1.43, "kind": "probably a shallow acceptor"}, {"charges": "-1/-2", "above_valence_band_eV": 0.52, "below_conduction_band_eV": 1.14}], "formation_energy_with_fermi_level_at_valence_band_top_eV": {"0": 1.18, "-1": 1.42, "-2": 1.94}, "formation_energy_with_fermi_level_in_mid_gap_eV": 0.28, "growth_for_these_energies": {"favours_the_defect": "most", "chemical_potentials_from_elements_at_0_K_eV": {"Be": -0.1, "Si": -0.47}, "in_equilibrium_with": ["solid BeAs₂ (structure by analogy)", "solid Be₃As₂ from our own calculations"]}, "opposite_growth": {"chemical_potentials_from_elements_at_0_K_eV": {"Be": -0.69, "Si": 0.0}, "in_equilibrium_with": ["solid SiAs (structure by analogy)"], "adds_to_formation_energy_eV": 1.06}, "unpaired_electrons": {"0": 0, "-1": 1, "-2": 0}}, "structure": {"cell": {"a": 5.334, "c": 10.646}, "sites": [["Be", "4a", 0, 0, 0], ["Si", "4b", 0, 0, 0.5], ["As", "8d", 0.2331, 0.25, 0.125]], "relaxed_in": "r²SCAN", "starting_structure": "a calculated one from the Materials Project"}, "ground_state": {"method": "r²SCAN", "program": "our DFT code", "energy_above_hull_meV_per_atom": 0, "magnetic_order": "none"}, "notes_on_the_results": {"notes": ["Aligned by the mean electrostatic potential, HSE06's valence-band top lies 0.24 eV below r²SCAN's, and its conduction-band bottom 0.10 eV above r²SCAN's, whose gap is 1.32 eV with the supercell's settings. Unless it is said below, a deep level stays put while those edges move, so its depth changes by that edge's shift.", "At a charge of 0 and −1 the hole has a wide orbital made of the band's own states, so that hole's energy is counted from the valence-band top, and moves with it from r²SCAN to HSE06.", "At a charge of −2, it has 4 As at 2.26 Å, where Si had 4 As at 2.36 Å. At a charge of −1, with one unpaired electron, it has 4 As at 2.23 to 2.29 Å, where Si had 4 As at 2.36 Å. At a charge of 0, it has 4 As at 2.21 to 2.32 Å, where Si had 4 As at 2.36 Å.", "The following capture's numbers are only for information, and aren't settled, since a carrier has a wide orbital, which so small a cell confines. At a charge of −1 the defect can capture an electron from the conduction-band bottom, which frees 1.14 eV. The atoms then move, by 0.6 amu^½ Å in mass-weighted distance, and give 0.09 eV to phonons, so the emission peaks at 1.05 eV. Of that relaxation, 0.03 eV is the correction for the cell's size, mostly for the ions' polarisation beyond it. The motion and its forces are only those within the cell. They relax too little within the cell for the phonons' energy to be told from noise, but by a classical estimate the band is 0.16 eV wide at half its height at 300 K. As it came, that energy is 56 meV, for a Huang–Rhys factor of 1.5, which is only for information. The two states' parabolas cross 3.2 eV up, which is the classical barrier to capture without light. Any error in HSE06's gap passes into these energies.", "No run was made at a positive charge, since the search stops where PBEsol shows no level of the defect's own for more holes, so such a state isn't ruled out.", "With the Fermi level less than 0.69 eV below the conduction-band bottom its energy is below zero, so it would form until it had pushed the Fermi level back.", "The level (0/−1) is probably shallow, since nearly all of its depth is the correction for the cell's size. Only the nearest neighbours are listed, so longer bonds may be left out."]}, "run_times": {"this_property": ["Our DFT code, r²SCAN single point (8 atoms, 75 k-points): 7 s on 4 vCPUs (AMD EPYC).", "Our DFT code, HSE06 single point with band energies (8 atoms, 5×5×5 k-mesh, bands at 2 k-points): 38 s on 16 vCPUs (AMD EPYC).", "Our DFT code, r²SCAN single point with band energies (8 atoms, 147 k-points, bands at 4 k-points): 8 s on 4 vCPUs (AMD EPYC).", "Our DFT code, r²SCAN DFPT Γ-point phonons, permittivity and Born charges with their ground state (8 atoms, 147 k-points, further k-points of its own for the field's response): 25 s on 16 vCPUs (AMD EPYC).", "pydefect, finite-size charge corrections, 7 runs: 2 to 3 s each on 4 vCPUs, summing to 15 s.", "Its runs, timed or not, include those on the perfect crystal, and any on an element, but not those behind its hull of competing phases."]}}